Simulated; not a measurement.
{"formula": "Pt9In2Al", "space_group": "P4/mmm", "property": "optical response and colour of a metal", "method": {"name": "r²SCAN", "program": "dft", "known_error": "In our tests on 21 metals, its reflectance near 633 nm missed the measured one by 4 percentage points in the median, but by 19 to 28 in copper, TiN and AuAl₂, and in an earlier test by 38 in VN."}, "notes": ["The spectrum is that of independent particles, without local fields or spin–orbit coupling. The free electrons' damping isn't calculated, but taken as 0.1 eV. The transitions between bands are smeared by 0.1 eV, and their lifetimes, which would smooth peaks and dips, are left out.", "A reflectance is a flat surface's at normal incidence, and the colour is that of its mirror reflection in daylight. They and ε are means over polarisations. The film is free-standing and has that mean ε, and the sunlight is AM1.5G. The sphere is far smaller than the wavelength, and a value for a range is a mean over photon energy.", "The lowest plasmon is taken as the first energy at which ε₁ rises through zero with an ε₂ under 2, or under 5 if that zero is sharp. The strongest peak of energy loss can lie far higher. Over 8 eV ε₁ often grazes zero, so the plasmon can be many eV wide, and another zero could have counted. Its energy hasn't been tested against measurement."], "values": {"unscreened_plasma_energy_of_free_electrons_eV": 4.42, "least_unscreened_plasma_energy_over_polarisations_eV": 3.84, "polarisation_of_plasmon_and_onset": "across c", "lowest_plasmon_eV": 22.97, "interband_onset_eV": null, "reflectance_percent": {"450 nm": 63, "550 nm": 67, "633 nm": 62, "650 nm": 61}, "permittivity_at_633_nm": {"ε1": 6.0, "ε2": 39}, "interband_ε2": {"0.5 eV": 26, "0.75 eV": 26, "1 eV": 28, "1.25 eV": 24, "1.5 eV": 25, "2 eV": 39, "3 eV": 14, "5 eV": 7.0}, "colour_CIELAB": {"L*": 85, "a*": -5, "b*": 2, "C*": 6}, "sunlight_absorbed_by_an_opaque_piece_percent": 39, "daylight_through_a_10_nm_film_percent": 11, "width_of_hyperbolic_range_eV": 0.0, "absorption_of_a_small_sphere_in_water_um2_per_um3": {"400 to 700 nm": 11, "700 to 1350 nm": 4.0}, "mean_interband_ε2_from_800_to_2500_nm": 26}, "structure": {"cell": {"a": 3.972, "c": 11.937}, "sites": [["Pt", "1a", 0, 0, 0], ["Pt", "2e", 0, 0.5, 0.5], ["Pt", "2g", 0, 0, 0.3284], ["Pt", "4i", 0, 0.5, 0.1565], ["In", "2h", 0.5, 0.5, 0.3304], ["Al", "1c", 0.5, 0.5, 0]], "relaxed_in": "r²SCAN", "starting_structure": "a calculated one from the Alexandria database"}, "ground_state": {"method": "r²SCAN", "program": "dft", "energy_above_hull_meV_per_atom": 7, "magnetic_order": "none"}, "notes_on_the_results": {"notes": ["The free electrons' plasma energy is 4.42 eV (4.7 across c and 3.8 along c). The plasmon is given for light polarised across c, where the crystal conducts best. That polarisation's ε₁ first rises through zero at 0.90 eV, but with an ε₂ of 31 that is too damped to count as a plasmon. The lowest zero that is sharp, or has little loss, is the plasmon at 22.97 eV.", "Up to 8 eV, the mean ε₂ of the transitions between bands has a local peak of 39 at 2.0 eV. For light polarised across c, the ε₂ of the transitions between bands is already over 1 at 0.3 eV, the lowest energy that is looked at, so no onset is given. A clear window, in which it stays under 1 just above the plasmon, is looked for only where the plasmon lies under 5 eV.", "The absorption of a small sphere of it in water has no strong, clear peak between 0.5 and 5 eV, but rises to 64 μm² per μm³ by 5 eV. The sphere's plasmon needs ε₁ near −3.5 and a small ε₂."]}, "run_times": {"this_property": ["r²SCAN single point with independent-particle optics (12 atoms, 324 k-points, 162-point k-mesh for the optics, 199 bands, k·p interpolation between the k-points): 2.6 min on 4 vCPUs (AMD EPYC)."]}}